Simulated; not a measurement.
{"formula": "Ba2ScTaS6", "space_group": "P2_1/c", "property": "Seebeck coefficient against doping and temperature", "of": {"carriers": "electrons"}, "method": {"name": "Boltzmann equation at a constant relaxation time, on HSE06's bands with spin–orbit coupling, as our own script fitted them to its levels and r²SCAN's", "program": "The DFT code and BoltzTraP2 26.3.1", "known_error": "In our only tests with gaps over 1 eV in r²SCAN, on three oxides and TiCoSb, whose gaps reach 2.2 eV, it fell short of all 14 measured coefficients, typically by a third. Our checks add no k-points between the lines that a note describes, so a value can occasionally be off by several times what they show, above all where many bands cross near an edge, as in a supercell."}, "notes": ["Each mass is that of one parabolic band with as many electrons and the same conductivity or Seebeck coefficient.", "The values without an axis are for grains of all orientations side by side. In so low a symmetry the axes are the conductivity's principal ones, which are found anew at each doping and temperature.", "While one sign of carrier conducts, the coefficient depends on how the relaxation time changes with energy, and not on its length. The second set of values has scattering in proportion to the density of states, which in doped crystals missed measurements by more, nearly always falling short, and sometimes had the wrong sign.", "The highest power factor is sought among the dopings of 10¹⁷ to 10²¹ per cm³ that give the coefficient the carriers' own sign, and leave the Fermi level within 0.5 eV of the gap.", "Doping only moves the Fermi level in the static crystal's bands, which is crude at 10²¹ per cm³. Phonon drag and polarons are left out, and whether the crystal can be so doped or so heated isn't calculated."], "values": {"net_doping_per_cm3": [1e+18, 1e+19, 1e+20, 1e+21], "seebeck_coefficient_microvolt_per_K": {"300 K": [-541, -354, -189, -43], "600 K": [-651, -453, -259, -82], "900 K": [-694, -496, -299, -112]}, "seebeck_coefficient_with_scattering_by_density_of_states_microvolt_per_K": {"300 K": [-368, -186, -95, -34], "600 K": [-544, -350, -187, -64], "900 K": [-627, -430, -245, -87]}, "seebeck_coefficient_by_axis_microvolt_per_K": {"best conducting": {"300 K": [-537, -349, -181, -39], "600 K": [-641, -443, -249, -76], "900 K": [-684, -487, -290, -106]}, "second": {"300 K": [-537, -352, -193, -45], "600 K": [-656, -458, -265, -85], "900 K": [-699, -501, -304, -115]}, "third": {"300 K": [-553, -364, -196, -45], "600 K": [-659, -461, -266, -85], "900 K": [-700, -502, -305, -115]}}, "conductivity_over_relaxation_time_1e18_per_ohm_m_s": {"300 K": [0.064, 0.64, 6.4, 57], "600 K": [0.061, 0.61, 6.1, 55], "900 K": [0.058, 0.58, 5.7, 52]}, "conductivity_over_relaxation_time_by_axis_1e18_per_ohm_m_s": {"best conducting": {"300 K": [0.084, 0.83, 8.2, 62], "600 K": [0.075, 0.75, 7.3, 60], "900 K": [0.068, 0.67, 6.6, 57]}, "second": {"300 K": [0.058, 0.58, 5.7, 56], "600 K": [0.057, 0.57, 5.6, 54], "900 K": [0.055, 0.55, 5.5, 51]}, "third": {"300 K": [0.051, 0.51, 5.3, 52], "600 K": [0.052, 0.52, 5.3, 50], "900 K": [0.051, 0.51, 5.1, 48]}}, "undoped_seebeck_coefficient_microvolt_per_K": {"900 K": -583}, "undoped_seebeck_coefficient_with_scattering_by_density_of_states_microvolt_per_K": {"900 K": -750}, "undoped_seebeck_coefficient_by_axis_microvolt_per_K": {"best conducting": {"900 K": -595}, "second": {"900 K": -581}, "third": {"900 K": -569}}, "undoped_conductivity_over_relaxation_time_1e18_per_ohm_m_s": {"900 K": 0.0019}, "undoped_conductivity_over_relaxation_time_by_axis_1e18_per_ohm_m_s": {"best conducting": {"900 K": 0.0021}, "second": {"900 K": 0.0018}, "third": {"900 K": 0.0017}}, "undoped_carriers_of_each_sign_per_cm3": {"900 K": 2.6e+16}, "fermi_level_above_the_conduction_band_bottom_eV": {"300 K": [-0.07, 0.0, 0.07, 0.24], "600 K": [-0.22, -0.1, 0.02, 0.23], "900 K": [-0.41, -0.23, -0.04, 0.22]}, "conductivity_mass_in_electron_masses": {"300 K": [0.44, 0.44, 0.44, 0.5], "600 K": [0.46, 0.46, 0.46, 0.52], "900 K": [0.49, 0.49, 0.49, 0.54]}, "seebeck_mass_in_electron_masses": {"300 K": [1.4, 1.6, 1.9, 1.4], "600 K": [1.7, 1.7, 1.7, 1.4], "900 K": [1.6, 1.6, 1.6, 1.4]}, "highest_power_factor_over_relaxation_time_1e10_W_per_m_K2_s": {"300 K": 25, "600 K": 52, "900 K": 75}, "doping_at_that_power_factor_per_cm3": {"300 K": 2e+20, "600 K": 3e+20, "900 K": 5e+20}, "seebeck_coefficient_at_that_power_factor_microvolt_per_K": {"300 K": -145, "600 K": -163, "900 K": -171}, "gap_of_these_bands_eV": 1.47}, "structure": {"cell": {"a": 6.964, "b": 6.979, "c": 12.07, "beta": 125.14}, "sites": [["Ba", "4e", 0.2567, 0.0372, 0.7497], ["Sc", "2a", 0, 0, 0], ["Ta", "2d", 0.5, 0, 0.5], ["S", "4e", 0.2014, 0.0016, 0.2559], ["S", "4e", 0.2531, 0.712, 0.0289], ["S", "4e", 0.3163, 0.2224, 0.0278]], "relaxed_in": "r²SCAN", "starting_structure": "a calculated one from the Open Quantum Materials Database"}, "ground_state": {"method": "r²SCAN", "program": "dft", "energy_above_hull_meV_per_atom": 19, "magnetic_order": "none"}, "notes_on_the_results": {"notes": ["The bands are r²SCAN's, corrected by a fit to HSE06's own levels at 35 k-points. Near the edges the fit misses a point that is left out of it by about 5 meV, on average.", "The bands have a gap of 1.47 eV, against a gap of 1.02 eV in r²SCAN with spin–orbit coupling.", "Within 0.3 eV of their bottom, the conduction bands have minima at Γ (one valley), at Γ (one valley, 0.05 eV higher), at the zone-boundary point k = (0.5, 0.5, −0.5) (one valley, 0.08 eV higher), at Γ (one valley, 0.15 eV higher) and further off at other points. Here k is in the reciprocal axes of the conventional cell. Valleys with a barrier of under 15 meV between them count as one. Where two bands cross, the interpolation can make the crossing look like a valley.", "The sums count the calculated bands' states within 1.2 eV of the band edges, with BoltzTraP2's limit on the Fermi function's argument (fd._FD_XMAX) set to 60. For the second set, our script finds the mean squared velocity at each energy in bins of 0.005 meV, on up to eight randomly shifted k-meshes.", "BoltzTraP2 interpolated the bands from 1,029 k-points that symmetry leaves distinct, and misses further points near the edges by about 1 meV. The crystal's lattice planes lie up to 9.9 Å apart, so each k-point near a band edge was put on a line of 12 across the zone, at right angles to those planes. As a check, the sums were repeated with lines of half as many, and with a Fourier series that is smoother from one line to the next, each time with other random shifts. That changes the given tables of Seebeck coefficients and conductivities by 2% or less, with a coefficient's size taken as at least 86 μV/K and at most 500.", "The undoped values hang on the gap, and the coefficient above all on the assumption that electrons and holes have the same relaxation time. At 900 K they hold only for a perfect crystal, since a real one's defects can outnumber so few carriers. At 300 and 600 K so few carriers cross the gap that they aren't given.", "The remaining notes are on the crystal's structure and ground state.", "At its size, the gap in r²SCAN is typically 20 to 40% too narrow, by our tests, and can be under half the real one."]}, "run_times": {"this_property": ["r²SCAN+SOC single point with band energies, 8 runs (20 atoms, 24 k-points): from 12 s (bands at 8 k-points) to 2.1 min (bands at 83 k-points) on 16 vCPUs, summing to 7.0 min.", "Gaussian-process model of a hybrid's correction to the bands, 3 runs: 3 to 4 s each on 4 vCPUs (AMD EPYC), summing to 11 s.", "HSE06+SOC single point with band energies, 2 runs (20 atoms, 8 k-points, light settings): 3.7 min (bands at 12 k-points) and 4.4 min (bands at 18 k-points) on 32 vCPUs (Intel Xeon).", "r²SCAN+SOC single point with band energies, 7 runs (20 atoms, 24 k-points): from 2.0 min to 7.8 min (both of those: bands at 91 k-points) on 16 vCPUs (Intel Xeon), summing to 23 min.", "BoltzTraP2, band interpolation and Boltzmann transport, 3 runs (20 atoms, 18 bands): from 21 s (1,029 irreducible k-points) to 27 s (936 irreducible k-points) on 4 vCPUs (AMD EPYC), summing to 73 s.", "BoltzTraP2, band interpolation and search for valleys (20 atoms, 18 bands, 397 irreducible k-points): 6 s on 4 vCPUs (AMD EPYC).", "Together these used 12 vCPU-hours."]}}